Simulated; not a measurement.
{"formula": "ZrTi3In2N2", "space_group": "P3m1", "property": "Bader charges", "method": {"name": "r²SCAN, with Bader's analysis of the density", "program": "our DFT code", "known_error": "In our tests on over 100 crystals, our DFT code's and VASP's mean charges of an element differed by 0.01 e in the median, and by about 0.3 e at most, in perchlorates, where our DFT code's match a calculation with all the electrons."}, "notes": ["Sites are numbered by element in the order of the structure's list, and are given only where an element's atoms differ by 0.05 e or more.", "A Bader charge is not an oxidation state: in a salt it's usually smaller, and in an alloy it also counts how the atoms share the space.", "Our own script averages the atoms' charges, and gives any maximum of the density on a bond between two like atoms of a non-metal or metalloid to those atoms.", "Electrons between the atoms, as in an electride, count as an atom's unless the density has a maximum there."], "structure": {"cell": {"a": 3.129, "c": 14.26}, "sites": [["Zr", "1a", 0, 0, 0], ["Ti", "1a", 0, 0, 0.3456], ["Ti", "1b", "1/3", "2/3", 0.4963], ["Ti", "1b", "1/3", "2/3", 0.8295], ["In", "1a", 0, 0, 0.663], ["In", "1b", "1/3", "2/3", 0.1788], ["N", "1c", "2/3", "1/3", 0.4208], ["N", "1c", "2/3", "1/3", 0.9025]], "relaxed_in": "r²SCAN", "starting_structure": "a calculated one, made by putting other elements into a structure from the Materials Project or the Crystallography Open Database and relaxing it with the learned potential PET-OMat"}, "values": {"mean_charges_e": {"Zr": 1.29, "Ti": 1.44, "In": -0.86, "N": -1.95}, "charges_of_unlike_sites_e": {"Ti1": 1.42, "Ti2": 1.42, "Ti3": 1.47}, "mean_basin_volumes_Å3": {"Zr": 14.9, "Ti": 10.4, "In": 25.3, "N": 12.1}}, "ground_state": {"method": "r²SCAN", "program": "our DFT code", "energy_above_hull_meV_per_atom": 20, "magnetic_order": "none"}, "run_times": {"this_property": ["Our DFT code, r²SCAN single point with Bader charges (8 atoms, 972 k-points): 36 s on 4 vCPUs (AMD EPYC)."]}}